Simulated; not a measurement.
{"formula": "TlRhNpSe3", "space_group": "Cmcm", "property": "Mössbauer parameters", "of": {"nucleus": "237Np"}, "method": {"name": "r²SCAN+rVV10", "program": "dft", "known_error": "In our tests its isomer shifts missed 6 measured ones by 6 mm/s on average, of a range of 92."}, "notes": ["The parameters are for atoms at rest. They are calculated with harder PAW data than usual. Velocities are for the γ ray of 59.54 keV. The coupling is eQVzz, for the ground level's tabulated quadrupole moment Q of +3886 mb (Stone, IAEA, INDC(NDS)-0833, 2021).", "The isomer shift is against NpAl₂, from the density at the nucleus by a straight line that is fitted to the measured shifts of 6 sites. So few sites, of which only one is in a metal, make the known error itself unsure. The one of Np(VI) was missed by 16 mm/s when it was left out of the fit. We haven't compared this nucleus's calculated couplings with measured ones.", "Spin–orbit coupling is left out, which can move the gradients at and beside Tl and Np. In our tests it moved some heavy elements' by next to nothing, and Bi's in Bi₂Se₃ by over half.", "The gradients are those of the magnetic state, whose order, uneven filling of the orbitals or slight distortion can give a site a gradient or an asymmetry that the structure's symmetry forbids.", "The remaining notes are on the crystal's structure and ground state.", "A partly filled 5f shell has several states in r²SCAN, and a calculation can end in one that is up to 0.1 eV per atom above the lowest, with another gap and another ranking of the magnetic orders.", "The ground state's moments on neptunium are the spins alone, without the orbital moments that spin–orbit coupling brings. The real moments on neptunium, and their order, may be quite different, or they may vanish.", "r²SCAN puts the filled 5f levels of neptunium too high and the empty ones too low, which can close a gap.", "r²SCAN+rVV10 can give a metal moments that are too large, or that the real one lacks, and can choose the wrong order."], "values": {"sites": {"Np": {"isomer_shift_mm_per_s": 4, "quadrupole_coupling_mm_per_s": null}}}, "structure": {"cell": {"a": 3.912, "b": 13.996, "c": 10.941}, "sites": [["Tl", "4c", 0, 0.2513, 0.25], ["Rh", "4c", 0, 0.5623, 0.25], ["Np", "4a", 0, 0, 0], ["Se", "4c", 0, 0.9557, 0.25], ["Se", "8f", 0, 0.3592, 0.5448]], "relaxed_in": "r²SCAN+rVV10", "starting_structure": "a calculated one from the Alexandria database"}, "ground_state": {"method": "r²SCAN+rVV10", "program": "dft", "energy_above_hull_meV_per_atom": 125, "magnetic_order": "antiferromagnetic"}, "notes_on_the_results": {"notes": ["At Np the calculation gives a quadrupole coupling eQVzz of ±11.64 mm/s, from Vzz = ±5.95 and η = 0.98, with Vzz in 10²¹ V/m².", "No quadrupole coupling is given as a value, since the f shell may be partly filled, and this calculation can't be relied on for which of its orbitals are filled.", "No hyperfine field is given, since at Np it usually comes mostly from the 5f electrons' orbital moment, which needs spin–orbit coupling."]}, "run_times": {"this_property": ["r²SCAN+rVV10 single point with electric field gradients, 2 runs (12 atoms, spin-polarised, 800 eV cutoff): 8.1 min (324 k-points) and 18 min (648 k-points) on 16 vCPUs (Intel Xeon)."]}}